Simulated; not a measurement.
{"formula": "TiP4O12", "space_group": "Pbcn", "property": "Bader charges", "method": {"name": "r²SCAN, with Bader's analysis of the density", "program": "our DFT code", "known_error": "In our tests on over 100 crystals, our DFT code's and VASP's mean charges of an element differed by 0.01 e in the median, and by about 0.3 e at most, in perchlorates, where our DFT code's match a calculation with all the electrons."}, "notes": ["Sites are numbered by element in the order of the structure's list, and are given only where an element's atoms differ by 0.05 e or more.", "A Bader charge is not an oxidation state: in a salt it's usually smaller, and in an alloy it also counts how the atoms share the space.", "Our own script averages the atoms' charges, and gives any maximum of the density on a bond between two like atoms of a non-metal or metalloid to those atoms.", "The remaining notes are on the crystal's structure and ground state.", "In a wide-gap oxide of Ti, V, Nb, Ta, Mo or W, the gap in r²SCAN is typically 0 to 15% below the measured edge of absorption, by our tests."], "values": {"mean_charges_e": {"Ti": 2.47, "P": 3.88, "O": -1.5}, "charges_of_unlike_sites_e": {"P1": 3.85, "P2": 3.9, "O1": -1.48, "O2": -1.4, "O3": -1.46, "O4": -1.48, "O5": -1.59, "O6": -1.58}, "mean_basin_volumes_Å3": {"Ti": 6.8, "P": 2.9, "O": 16.9}}, "structure": {"cell": {"a": 13.041, "b": 7.977, "c": 9.082}, "sites": [["Ti", "4c", 0, 0.1642, 0.25], ["P", "8d", 0.1507, 0.3275, 0.0039], ["P", "8d", 0.1454, 0.0407, 0.5183], ["O", "8d", 0.0669, 0.0231, 0.6379], ["O", "8d", 0.0736, 0.3123, 0.1299], ["O", "8d", 0.1141, 0.1474, 0.3894], ["O", "8d", 0.1291, 0.4309, 0.8765], ["O", "8d", 0.1778, 0.137, 0.9582], ["O", "8d", 0.2448, 0.119, 0.5883]], "relaxed_in": "r²SCAN", "starting_structure": "a calculated one from the Materials Project"}, "ground_state": {"method": "r²SCAN", "program": "our DFT code", "energy_above_hull_meV_per_atom": 18, "magnetic_order": "none"}, "notes_on_the_results": {"notes": ["The basins leave out 6% of the cell, where the density is under 0.001 electrons per bohr³."]}, "run_times": {"this_property": ["Our DFT code, r²SCAN single point with Bader charges (68 atoms, 54 k-points): 55 s on 16 vCPUs (AMD EPYC)."]}}